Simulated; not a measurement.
{"material": "amorphous Cu₆₄La₂₃Ti₁₃", "nominal_atomic_percent": {"Cu": 64.0, "La": 23.0, "Ti": 13.0}, "how_its_cells_were_made": "The learned potential PET-MAD-S 1.6 cooled 6 melts of about 100 atoms (starting temperature 1500 to 1600 K) at 12 to 13 K/ps, with its pressure corrected to DFT's, to 45% of their starting temperature, and then to 300 K in a few ps. VASP, in r²SCAN at one k-point, without spin, then relaxed each glass's atoms and volume at 0 K. So fast a quench leaves more disorder than a real glass has, and the composition may really crystallise or unmix.", "cell": "Number 1 of 6. One cell's values scatter about the glass's.", "atoms_in_the_cell": {"Cu": 63, "La": 23, "Ti": 13}, "structure": {"method": "A learned potential's quench, relaxed in r²SCAN by VASP.", "cubic_cell_side_angstrom": 12.231, "positions_angstrom": {"Cu": [[2.61, 8.27, 2.38], [3.27, 8.22, 11.83], [5.21, 3.51, 6.19], [1.33, 3.94, 7.95], [12.22, 10.37, 10.05], [10.75, 10.8, 1.92], [0.6, 1.45, 7.92], [4.35, 8.53, 9.51], [0.59, 8.41, 8.36], [11.0, 3.05, 8.58], [9.78, 4.17, 2.88], [3.87, 11.13, 9.15], [9.66, 1.82, 4.77], [4.83, 4.35, 1.31], [0.58, 8.3, 11.18], [4.8, 8.21, 3.58], [8.27, 0.02, 1.23], [6.21, 6.88, 5.23], [3.78, 2.63, 12.18], [0.7, 9.82, 3.3], [5.77, 2.86, 3.45], [4.62, 10.42, 11.35], [10.57, 6.08, 4.71], [8.53, 7.72, 4.88], [1.79, 1.12, 0.6], [9.21, 8.57, 1.42], [9.27, 11.82, 3.64], [2.28, 7.02, 10.02], [11.92, 12.22, 11.89], [2.76, 7.99, 4.98], [10.72, 8.31, 9.67], [7.92, 6.92, 7.07], [2.24, 9.54, 9.82], [2.09, 1.05, 5.96], [9.22, 5.35, 0.06], [8.85, 1.87, 9.3], [11.3, 4.41, 0.67], [2.89, 9.3, 7.33], [10.68, 7.24, 11.94], [4.58, 6.84, 1.18], [4.73, 9.35, 1.44], [6.82, 10.31, 0.32], [9.09, 2.85, 7.09], [12.21, 4.7, 3.02], [10.2, 0.72, 7.11], [9.48, 0.98, 11.5], [6.74, 2.87, 8.06], [1.49, 0.02, 10.03], [1.56, 5.34, 4.79], [2.72, 3.45, 5.91], [6.45, 7.27, 9.21], [8.42, 7.53, 11.03], [6.83, 5.82, 11.85], [3.57, 0.49, 11.15], [3.93, 11.78, 6.78], [10.16, 5.25, 7.09], [6.0, 5.4, 7.46], [0.25, 6.34, 6.58], [4.23, 1.58, 4.93], [10.26, 3.21, 11.04], [5.97, 11.85, 8.12], [6.6, 9.93, 9.8], [7.96, 1.65, 3.12]], "La": [[7.01, 0.89, 5.75], [6.5, 0.65, 10.71], [5.18, 0.46, 1.63], [2.45, 2.72, 2.88], [3.18, 10.89, 4.26], [3.14, 6.3, 7.38], [4.19, 5.38, 3.96], [9.52, 10.31, 11.41], [7.2, 10.03, 3.2], [1.0, 2.85, 10.77], [11.86, 3.37, 5.72], [7.32, 6.51, 2.32], [5.74, 9.19, 6.85], [11.85, 5.75, 9.64], [7.93, 4.44, 5.11], [11.82, 11.94, 5.0], [7.55, 3.07, 0.77], [10.99, 1.63, 1.82], [4.49, 5.06, 10.6], [1.62, 5.95, 0.81], [2.03, 10.65, 0.52], [3.73, 1.92, 8.32], [8.34, 4.93, 9.37]], "Ti": [[5.85, 8.17, 11.56], [10.46, 8.99, 3.85], [10.89, 10.36, 7.86], [10.44, 7.8, 6.7], [10.6, 6.52, 2.22], [8.93, 10.07, 6.07], [8.58, 8.83, 8.56], [1.4, 11.23, 7.74], [8.49, 11.6, 8.44], [11.11, 0.49, 9.52], [12.0, 8.63, 1.32], [0.48, 7.35, 3.78], [0.56, 9.1, 5.95]]}}, "density": {"method": "The volume that VASP's r²SCAN gave after the learned potential's quench.", "known_error": "Against 31 measured amorphous metals it was 3% high on average, and its root-mean-square error in a change was 9%.", "g_per_cm3": 7.1}, "resistivity": {"method": "Calculated by the Kubo–Greenwood formula, in r²SCAN without spin, by our plane-wave PAW DFT code, at 500 eV on a shifted 3×3×3 mesh. The formula's delta function is broadened to a half-width of 0.1 eV at 1/e of its height. The conductivity is averaged over the axes. The structure is VASP's relaxed one, with no thermal motion, so the temperature enters only by the Fermi function. Spin–orbit coupling, localisation beyond the cell, and a real sample's impurities, voids and surfaces are left out.", "known_error": "It narrowly missed our bar on 93 measured amorphous metals with under 40% of Mn, Fe and Co. It was about 10% low on average, and the root-mean-square error of the logarithm was 26% (32% among films), against 53% for one constant. By a split made afterwards, the 71 that are based on transition metals give 21% against 28%, with 83% of clearly different pairs in the right order, where our bar is 85%. All ten that measure over 300 µΩ cm came out at 0.4 to 0.7 of that. Only one of the 93 held nitrogen, and none was a boride or phosphide of an early transition metal.", "at_300_k_microohm_cm": 157.0, "at_other_broadenings_microohm_cm": {"0.05 eV": 160.0, "0.2 eV": 153.0, "0.4 eV": 152.0}, "notes_on_the_results": {"cautions": ["Among the checked alloys that were calculated at 100 to 200 µΩ cm, one constant did as well as this method (22%), so a small difference from another such alloy may not be real."]}}, "density_of_states": {"method": "Our sums over the same levels, in r²SCAN without spin, by our plane-wave PAW DFT code, each broadened by exp(−x²/s²) with s = 0.15 eV, and counting both spins.", "known_error": "It wasn't checked against measurements. A measured Sommerfeld coefficient is larger than the bare one, by the electrons' coupling to vibrations and spins.", "at_the_fermi_level_per_ev_and_atom": 0.77}, "run_times": ["r²SCAN ground state and Kubo–Greenwood sums in our DFT code (99 atoms): 468 s on 16 vCPUs (AMD EPYC)."]}